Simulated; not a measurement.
{"formula": "TiNbMoPd", "space_group": "P4mm", "property": "optical response and colour of a metal", "method": {"name": "r²SCAN", "program": "dft", "known_error": "In our tests on 21 metals, its reflectance near 633 nm missed the measured one by 4 percentage points in the median, but by 19 to 28 in copper, TiN and AuAl₂, and in an earlier test by 38 in VN."}, "notes": ["The spectrum is that of independent particles, without local fields or spin–orbit coupling. The free electrons' damping isn't calculated, but taken as 0.1 eV. The transitions between bands are smeared by 0.1 eV, and their lifetimes, which would smooth peaks and dips, are left out.", "A reflectance is a flat surface's at normal incidence, and the colour is that of its mirror reflection in daylight. They and ε are means over polarisations. The film is free-standing and has that mean ε, and the sunlight is AM1.5G. The sphere is far smaller than the wavelength, and a value for a range is a mean over photon energy. The dip is the lowest clear local minimum from 390 to 750 nm, and its place is only rough.", "The lowest plasmon is taken as the first energy at which ε₁ rises through zero with an ε₂ under 2, or under 5 if that zero is sharp. The strongest peak of energy loss can lie far higher. Over 8 eV ε₁ often grazes zero, so the plasmon can be many eV wide, and another zero could have counted. Its energy hasn't been tested against measurement."], "structure": {"cell": {"a": 3.22, "c": 6.235}, "sites": [["Ti", "1a", 0, 0, 0], ["Nb", "1a", 0, 0, 0.477], ["Mo", "1b", 0.5, 0.5, 0.2383], ["Pd", "1b", 0.5, 0.5, 0.7481]], "relaxed_in": "r²SCAN", "starting_structure": "a calculated one from the Alexandria database"}, "values": {"unscreened_plasma_energy_of_free_electrons_eV": 4.41, "least_unscreened_plasma_energy_over_polarisations_eV": 4.32, "polarisation_of_plasmon_and_onset": "none, as they are those of the mean ε", "lowest_plasmon_eV": 12.06, "interband_onset_eV": null, "reflectance_percent": {"450 nm": 61, "550 nm": 63, "633 nm": 59, "650 nm": 59}, "permittivity_at_633_nm": {"ε1": 7.5, "ε2": 34}, "dip_in_reflectance": {"wavelength_nm": 390, "reflectance_percent": 52}, "interband_ε2": {"0.5 eV": 78, "0.75 eV": 48, "1 eV": 44, "1.25 eV": 36, "1.5 eV": 36, "2 eV": 36, "3 eV": 17, "5 eV": 14}, "colour_CIELAB": {"L*": 83, "a*": -3, "b*": 2, "C*": 4}, "sunlight_absorbed_by_an_opaque_piece_percent": 38, "daylight_through_a_10_nm_film_percent": 11, "width_of_hyperbolic_range_eV": 0.0, "absorption_of_a_small_sphere_in_water_um2_per_um3": {"400 to 700 nm": 10, "700 to 1350 nm": 3.7}, "mean_interband_ε2_from_800_to_2500_nm": 45}, "ground_state": {"method": "r²SCAN", "program": "dft", "energy_above_hull_meV_per_atom": 54, "magnetic_order": "none"}, "notes_on_the_results": {"notes": ["The free electrons' plasma energy is 4.41 eV (4.5 across c and 4.3 along c). The mean ε₁ first rises through zero at 0.96 eV, but with an ε₂ of 47 that is too damped to count as a plasmon. The lowest zero that is sharp, or has little loss, is the plasmon at 12.06 eV.", "The mean ε₂ of the transitions between bands is already over 1 at 0.3 eV, the lowest energy that is looked at, so no onset is given. A clear window, in which it stays under 1 just above the plasmon, is looked for only where the plasmon lies under 5 eV.", "The absorption of a small sphere of it in water has no strong, clear peak between 0.5 and 5 eV, but rises to 37 μm² per μm³ by 5 eV. The sphere's plasmon needs ε₁ near −3.5 and a small ε₂.", "From 2.93 eV to 3.55 eV, ε₁ is negative for one polarisation and positive for another, and that is the widest of several such stretches. But to count as hyperbolic it has to be larger in size than ε₂ in both, and no such range is 0.05 eV wide. Within that stretch it comes nearest at 3.08 eV, where ε is −1.6 + 17i across c and 1.8 + 18i along c."]}, "run_times": {"this_property": ["r²SCAN single point with independent-particle optics (4 atoms, 968 k-points, 484-point k-mesh for the optics, 71 bands, k·p interpolation between the k-points): 30 s on 4 vCPUs (AMD EPYC)."]}}